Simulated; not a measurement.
{"formula": "Ca3CrN3", "space_group": "P6_3/m", "property": "Bader charges", "method": {"name": "r²SCAN, with Bader's analysis of the density", "program": "our DFT code", "known_error": "In our tests on over 100 crystals, our DFT code's and VASP's mean charges of an element differed by 0.01 e in the median, and by about 0.3 e at most, in perchlorates, where our DFT code's match a calculation with all the electrons."}, "notes": ["A Bader charge is not an oxidation state: in a salt it's usually smaller, and in an alloy it also counts how the atoms share the space.", "Our own script averages the atoms' charges, and gives any maximum of the density on a bond between two like atoms of a non-metal or metalloid to those atoms.", "Electrons between the atoms, as in an electride, count as an atom's unless the density has a maximum there."], "values": {"mean_charges_e": {"Ca": 1.41, "Cr": 1.05, "N": -1.67}, "mean_basin_volumes_Å3": {"Ca": 13.9, "Cr": 14.3, "N": 17.7}, "electrons_outside_the_atoms_per_formula_unit": 0.25}, "structure": {"cell": {"a": 7.31, "c": 4.924}, "sites": [["Ca", "6h", 0.3535, 0.085, 0.25], ["Cr", "2c", "1/3", "2/3", 0.25], ["N", "6h", 0.1111, 0.6902, 0.25]], "relaxed_in": "r²SCAN", "starting_structure": "a guess, made by putting other elements into another crystal's structure, and relaxing or resizing it with learned potentials"}, "ground_state": {"method": "r²SCAN", "program": "our DFT code", "energy_above_hull_meV_per_atom": 31, "magnetic_order": "none"}, "notes_on_the_results": {"notes": ["The density has maxima away from the nuclei, whose 0.25 electrons per formula unit belong to no atom.", "The basins leave out 4% of the cell, where the density is under 0.001 electrons per bohr³ or belongs to no atom.", "The remaining notes are on the crystal's structure and ground state.", "The crystal lies 31 meV per atom above another structure of this formula, a measured one (COD 1005045) in space group Cmcm."]}, "run_times": {"this_property": ["Our DFT code, r²SCAN single point with Bader charges (14 atoms, 490 k-points): 10 s on 16 vCPUs (AMD EPYC)."]}}